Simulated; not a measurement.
{"formula": "SrRu2Ge2", "space_group": "I4/mmm", "property": "plasma frequency and Fermi velocity", "method": {"name": "r²SCAN", "program": "The DFT code and BoltzTraP2 26.3.1", "known_error": "In our tests on 28 metals, its plasma frequencies missed the measured ones by 13% in the median and were mostly too high, most of all in the magnets Fe and FeSn, at 1.7 and 2.6 times the measured."}, "notes": ["BoltzTraP2 interpolated the bands from 180 irreducible k-points. The sums over the Fermi surface are at 300 K, without spin–orbit coupling. The plasma frequency is Drude's, unscreened. All electrons are taken to have one mean free path λ, which isn't calculated. Correlations that make electrons heavier are left out."], "values": {"plasma_frequency_eV": 2.86, "rms_fermi_velocity_1e5_m_per_s": 4.16, "resistivity_times_mean_free_path_1e-16_ohm_m2": 26.7, "lowest_plasma_frequency_eV": 2.73, "highest_plasma_frequency_eV": 2.92, "resistivity_times_mean_free_path_along_best_axis_1e-16_ohm_m2": 25.7, "resistivity_times_mean_free_path_along_worst_axis_1e-16_ohm_m2": 28.9}, "structure": {"cell": {"a": 4.32, "c": 10.322}, "sites": [["Sr", "2a", 0, 0, 0], ["Ru", "4d", 0, 0.5, 0.25], ["Ge", "4e", 0, 0, 0.3576]], "relaxed_in": "r²SCAN", "starting_structure": "a calculated one from the Materials Project"}, "ground_state": {"method": "r²SCAN", "program": "dft", "energy_above_hull_meV_per_atom": 0, "magnetic_order": "none"}, "notes_on_the_results": {"notes": ["The plasma frequency is 2.92 eV in the ab plane and 2.73 along c, with a root mean square of 2.86.", "The resistivity times λ is 25.7 × 10⁻¹⁶ Ω m² in the ab plane and 28.9 along c, with a harmonic mean of 26.7."]}, "run_times": {"this_property": ["r²SCAN single point with band energies, 3 runs (5 atoms, 512 k-points): from 10 s (bands at 89 k-points) to 16 s (bands at 320 k-points) on 4 vCPUs (AMD EPYC), summing to 38 s.", "BoltzTraP2, band interpolation and Boltzmann transport, 2 runs (5 atoms, 5 bands): 4 s (180 irreducible k-points) and 6 s (89 irreducible k-points) on 4 vCPUs (AMD EPYC).", "Together these used 3.2 vCPU-minutes."]}}